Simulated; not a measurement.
{"formula": "PdCu3", "space_group": "Pm-3m", "property": "lattice thermal conductivity", "of": {"temperature_K": 600}, "method": {"name": "the phonons' Boltzmann equation with three-phonon, four-phonon and isotope scattering but none by electrons, and wave-like tunnelling between branches, on forces from r²SCAN", "program": "The DFT code, phono3py 4.13 and FourPhonon 1.3, with our own scripts for the force constants", "known_error": "In our test on six metals, against the lattice's part in published calculations that have the electrons' scattering, three came within 15% and three were about 2 to 4 times too high, and four carbides and nitrides that we checked for their high values were 4 to 9 times too high."}, "notes": ["The conductivity is a mean over directions, for the perfect lattice as it is at 0 K, whether or not that survives to this temperature.", "The force constants were fitted to the forces in 72 randomly displaced supercells, without the long-range forces of Born charges, which need a gap.", "In r²SCAN the crystal has no gap, or one of under 0.1 eV. Heat that electrons carry, which is most of a good metal's, is left out, and so is their scattering of phonons. In our test, InAs, InSb and black phosphorus, whose calculated gaps are under 0.1 eV, came within 13% of their measured conductivities. Cu, TiC and θ-TaN came within 15% of the lattice's part in published calculations that have that scattering, but W was 4 times as high. Al was about 2 to 3.5 times as high as published even without it.", "The strongest bonds set the cubic forces' share, which says little of a loosely held atom.", "The carriers' medians are weighted by the heat that each mode carries, and that of the free path needn't be the product of the other two. These medians follow whichever modes still carry the heat, so more scattering can raise them.", "Branches are counted from the lowest at each wavevector.", "The phonons' mesh has 3,375 wavevectors, and a listed mode's share of the heat is that of all its equivalent wavevectors together. The modes nearest Γ also stand for the longer waves that the mesh misses, so their shares, and those of the lowest frequencies, depend on the mesh. The four-phonon rates are sampled at random, so the lifetime and share of a mode that is scattered mostly that way can be far off.", "Tunnelling between branches is in the conductivity, and is left out of the shares of the heat and of the medians. Tunnelling isn't calculated again for any figure in grains, with one isotope or without four-phonon scattering.", "The grains' walls are taken to scatter every phonon.", "The heat capacity and the diffusivity too are the vibrations' alone.", "The supercells' electrons are smeared by 0.2 eV, which weakens any anomaly that comes from the Fermi surface.", "Wavevectors q are in the reciprocal axes of the conventional cell."], "caution": "Some of these results are doubtful; see the notes after them.", "values": {"conductivity_W_per_m_K": 3.2, "isotopically_pure_conductivity_W_per_m_K": 3.2, "conductivity_in_100_nm_grains_W_per_m_K": 2.8, "lattice_thermal_diffusivity_mm2_per_s": 0.96, "isochoric_heat_capacity_MJ_per_m3_K": 3.3, "heat_carriers": {"median_free_path_nm": 3.4, "median_speed_km_per_s": 2.5, "median_lifetime_ps": 1.4, "percent_of_heat_capacity_that_carries_half_the_heat": 4.8}, "frequency_below_which_heat_is_carried_cm-1": {"50%": 95, "90%": 170}, "percent_of_heat_by_frequency_cm-1": {"0 to 20": 3, "20 to 40": 14, "40 to 60": 11, "60 to 80": 11, "80 to 100": 14, "100 to 120": 12, "120 to 140": 12, "140 to 160": 8, "160 to 180": 6, "180 to 200": 3, "over 200": 4}, "percent_of_heat_by_branch": {"1": 20, "2": 19, "3": 30, "4": 4, "5": 10, "6": 5, "7 to 12": 13}, "modes_that_carry_the_most_heat": [{"branch": 3, "at": "q = (1/15, 0, 0)", "equivalent_wavevectors": 6, "frequency_cm-1": 28, "speed_km_per_s": 4.5, "lifetime_ps": 37, "percent_of_heat": 7.2}, {"branch": 3, "at": "q = (1/15, 1/15, 0)", "equivalent_wavevectors": 12, "frequency_cm-1": 44, "speed_km_per_s": 5.0, "lifetime_ps": 7.2, "percent_of_heat": 2.9}, {"branch": 3, "at": "q = (2/15, 1/15, 0)", "equivalent_wavevectors": 24, "frequency_cm-1": 66, "speed_km_per_s": 4.7, "lifetime_ps": 4.0, "percent_of_heat": 2.2}, {"branch": 1, "at": "q = (2/15, 1/15, 0)", "equivalent_wavevectors": 24, "frequency_cm-1": 29, "speed_km_per_s": 3.0, "lifetime_ps": 6.8, "percent_of_heat": 1.5}, {"branch": 3, "at": "q = (2/15, 1/15, 1/15)", "equivalent_wavevectors": 24, "frequency_cm-1": 75, "speed_km_per_s": 4.9, "lifetime_ps": 2.5, "percent_of_heat": 1.5}, {"branch": 3, "at": "q = (1/5, 2/15, 1/15)", "equivalent_wavevectors": 48, "frequency_cm-1": 110, "speed_km_per_s": 4.3, "lifetime_ps": 1.6, "percent_of_heat": 1.4}, {"branch": 2, "at": "q = (1/15, 1/15, 0)", "equivalent_wavevectors": 12, "frequency_cm-1": 25, "speed_km_per_s": 2.9, "lifetime_ps": 9.2, "percent_of_heat": 1.3}, {"branch": 1, "at": "q = (1/15, 0, 0)", "equivalent_wavevectors": 6, "frequency_cm-1": 18, "speed_km_per_s": 2.9, "lifetime_ps": 16, "percent_of_heat": 1.2}], "heat_capacity_weighted_anharmonic_linewidth_percent_of_frequency": 4.6, "cubic_forces_at_classical_thermal_displacements_percent_of_harmonic": 27, "four_phonon_percent_of_heat_carrying_phonons_scattering": 19, "tunnelling_percent_of_conductivity": 8}, "structure": {"cell": {"a": 3.673}, "sites": [["Pd", "1a", 0, 0, 0], ["Cu", "3c", 0, 0.5, 0.5]], "relaxed_in": "r²SCAN", "starting_structure": "a measured one from the Crystallography Open Database"}, "ground_state": {"method": "r²SCAN", "program": "dft", "energy_above_hull_meV_per_atom": 0, "magnetic_order": "none"}, "notes_on_the_results": {"notes": ["The conductivity would be 26% higher without four-phonon scattering, and 2% lower in the relaxation-time approximation.", "Our own correction for the longest sound waves, which phono3py's mesh samples poorly, gives 6% of the conductivity.", "At 600 K its phonons are strongly damped. Heat then also shifts their frequencies, which is left out, and can change the value by a third or more.", "A separate calculation of its harmonic spectrum, by frozen waves, found no imaginary mode at its own wavevectors."]}, "run_times": {"this_property": ["Drawing of randomly displaced supercells: 1 s on 4 vCPUs (Intel Xeon).", "r²SCAN single point, 64 runs: from 19 s (24 atoms, 60 k-points) to 1.7 min (32 atoms, 150 k-points) on 16 vCPUs, summing to 46 min.", "r²SCAN single point, 12 runs: from 25 s (16 atoms, 4×4×4 k-mesh) to 84 s (16 atoms, 84 k-points) on 4 vCPUs, summing to 8.5 min.", "phono3py and FourPhonon, phonon Boltzmann transport with three-phonon scattering and randomly sampled four-phonon processes, after a fit of force constants to given forces (4 atoms, 3,375 three-phonon q-points): 76 s on 16 vCPUs (AMD EPYC).", "Together these used 13 vCPU-hours."]}}